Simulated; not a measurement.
{"formula": "YZn3Ga", "space_group": "I4mm", "property": "plasma frequency and Fermi velocity", "method": {"name": "r²SCAN", "program": "The DFT code and BoltzTraP2 26.3.1", "known_error": "In our tests on 28 metals, its plasma frequencies missed the measured ones by 13% in the median and were mostly too high, most of all in the magnets Fe and FeSn, at 1.7 and 2.6 times the measured."}, "notes": ["BoltzTraP2 interpolated the bands from 210 irreducible k-points. The sums over the Fermi surface are at 300 K, without spin–orbit coupling. The plasma frequency is Drude's, unscreened. All electrons are taken to have one mean free path λ, which isn't calculated. Correlations that make electrons heavier are left out."], "structure": {"cell": {"a": 4.113, "c": 10.503}, "sites": [["Y", "2a", 0, 0, 0], ["Zn", "2a", 0, 0, 0.3829], ["Zn", "4b", 0, 0.5, 0.2497], ["Ga", "2a", 0, 0, 0.6111]], "relaxed_in": "r²SCAN", "starting_structure": "a calculated one from the Alexandria database"}, "values": {"plasma_frequency_eV": 6.14, "rms_fermi_velocity_1e5_m_per_s": 8.71, "resistivity_times_mean_free_path_1e-16_ohm_m2": 12.4, "lowest_plasma_frequency_eV": 5.83, "highest_plasma_frequency_eV": 6.72, "resistivity_times_mean_free_path_along_best_axis_1e-16_ohm_m2": 10.6, "resistivity_times_mean_free_path_along_worst_axis_1e-16_ohm_m2": 13.5}, "ground_state": {"method": "r²SCAN", "program": "dft", "energy_above_hull_meV_per_atom": 6, "magnetic_order": "none"}, "notes_on_the_results": {"notes": ["The plasma frequency is 5.83 eV in the ab plane and 6.72 along c, with a root mean square of 6.14. On their own k-mesh, these sums have 0.34 states per eV and atom at the Fermi level.", "The resistivity times λ is 13.5 × 10⁻¹⁶ Ω m² in the ab plane and 10.6 along c, with a harmonic mean of 12.4."]}, "run_times": {"this_property": ["r²SCAN single point with band energies, 3 runs (5 atoms, 512 k-points): from 15 s (bands at 89 k-points) to 21 s (bands at 210 k-points) on 4 vCPUs (AMD EPYC), summing to 55 s.", "BoltzTraP2, band interpolation and Boltzmann transport, 2 runs (5 atoms, 3 bands): 8 s (210 irreducible k-points) and 11 s (89 irreducible k-points) on 4 vCPUs (Intel Xeon).", "Together these used 4.9 vCPU-minutes."]}}